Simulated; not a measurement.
{"formula": "NiSc2B4O10", "space_group": "P2_1/c", "property": "electric field gradients and quadrupole couplings", "method": {"name": "r²SCAN+U (U = 2.4 eV on Ni)", "program": "our DFT code", "known_error": "In our tests on 74 crystals, none a known magnet or with a U, 83 quadrupole couplings lay typically 10% from the measured ones, but small ones can be far off, and in four salts with nearly degenerate d orbitals Fe's Mössbauer splittings were mostly 1.6 to 3 times too large."}, "notes": ["The gradients are for atoms at rest. Vzz is the tensor's principal value of largest size. A coupling is the size of eQVzz/h, for the isotope's tabulated quadrupole moment Q (Stone, IAEA, INDC(NDS)-0833, 2021). A site's number counts its element's sites in the structure's order.", "The gradient at Ni is less sure than the known error says. In our repeats of gradients over 0.3 × 10²¹ V/m² that passed our other checks, our DFT code's and VASP's sizes differed by over a quarter at 17 of 48 sites of Ni and 12 of 44 of Ir, against 4% of all others.", "The gradients are those of the magnetic state, whose order, uneven filling of the orbitals or slight distortion can give a site a gradient or an asymmetry that the structure's symmetry forbids. Where it makes a site's atoms differ, the largest is given. An NQR line leaves out the hyperfine field of that order, which would split it.", "The remaining notes are on the crystal's structure and ground state.", "In our tests on oxides of divalent Mn or Ni, the gap in r²SCAN with a U was mostly too narrow, by up to 1.8 eV.", "r²SCAN+U can choose the wrong magnetic order, or give one to a crystal that really has none."], "caution": "Some of these results are doubtful; see the notes after them.", "values": {"sites": {"Ni": {"Vzz_1e21_V_per_m2": -6.92, "asymmetry": 0.8, "isotope": "61Ni", "quadrupole_coupling_size_MHz": 27.1, "highest_NQR_line_MHz": 14.9}, "Sc": {"Vzz_1e21_V_per_m2": 3.47, "asymmetry": 0.54, "isotope": "45Sc", "quadrupole_coupling_size_MHz": 18.5, "highest_NQR_line_MHz": 3.84}, "B1": {"Vzz_1e21_V_per_m2": -0.58, "asymmetry": 0.6, "Vzz_axis": "towards a neighbouring O", "isotope": "11B", "quadrupole_coupling_size_MHz": 0.566, "highest_NQR_line_MHz": 0.3}, "B2": {"Vzz_1e21_V_per_m2": -0.7, "asymmetry": 0.42, "Vzz_axis": "towards a neighbouring O", "isotope": "11B", "quadrupole_coupling_size_MHz": 0.682, "highest_NQR_line_MHz": 0.351}, "O1": {"Vzz_1e21_V_per_m2": 5.64, "asymmetry": 0.15, "isotope": "17O", "quadrupole_coupling_size_MHz": 3.49, "highest_NQR_line_MHz": 1.04}, "O2": {"Vzz_1e21_V_per_m2": 7.23, "asymmetry": 0.69, "isotope": "17O", "quadrupole_coupling_size_MHz": 4.47, "highest_NQR_line_MHz": 1.24}, "O3": {"Vzz_1e21_V_per_m2": 6.43, "asymmetry": 0.74, "isotope": "17O", "quadrupole_coupling_size_MHz": 3.98, "highest_NQR_line_MHz": 1.1}, "O4": {"Vzz_1e21_V_per_m2": 7.23, "asymmetry": 0.65, "isotope": "17O", "quadrupole_coupling_size_MHz": 4.48, "highest_NQR_line_MHz": 1.25}, "O5": {"Vzz_1e21_V_per_m2": 6.78, "asymmetry": 0.84, "isotope": "17O", "quadrupole_coupling_size_MHz": 4.19, "highest_NQR_line_MHz": 1.14}}}, "structure": {"cell": {"a": 4.402, "b": 7.004, "c": 9.156, "beta": 90.37}, "sites": [["Ni", "2a", 0, 0, 0], ["Sc", "4e", 0.0013, 0.0944, 0.3392], ["B", "4e", 0.462, 0.5935, 0.6681], ["B", "4e", 0.472, 0.2293, 0.58], ["O", "4e", 0.217, 0.0939, 0.8261], ["O", "4e", 0.2391, 0.1009, 0.5331], ["O", "4e", 0.317, 0.0986, 0.1451], ["O", "4e", 0.3185, 0.6616, 0.8041], ["O", "4e", 0.3325, 0.7121, 0.5459]], "relaxed_in": "r²SCAN+U (U = 2.4 eV on Ni)", "starting_structure": "a guess, made by putting other elements into another crystal's structure, and relaxing or resizing it with learned potentials"}, "ground_state": {"method": "r²SCAN+U", "program": "our DFT code", "energy_above_hull_meV_per_atom": 0, "magnetic_order": "ferromagnetic", "kind_of_order_is_decided_in_this_method": false}, "notes_on_the_results": {"notes": ["By Löwdin's projections, B1's p orbital along the axis of Vzz holds 0.62 electrons, and the two across it 0.60 each on average; B2's p orbital along the axis of Vzz holds 0.62 electrons, and the two across it 0.58 each on average. These counts move charge from anions to cations, so they compare only between sites with like neighbours, and to about 0.03 electron. In our tests an imbalance of under 0.2 electron followed the gradient poorly.", "Where the asymmetry is near 1, Vzz's sign and axis say little.", "The remaining notes are on the crystal's structure and ground state.", "The magnetic order is undecided, since the lowest states are too close to rank with confidence.", "The gap depends on the order: in r²SCAN+U and on the same k-points, another state, with opposed spins and no net moment, has a gap that is 0.13 eV wider."]}, "run_times": {"this_property": ["Our DFT code, r²SCAN+U single point with electric field gradients (34 atoms, 144 k-points, spin-polarised): 49 s on 16 vCPUs (AMD EPYC).", "Our DFT code, r²SCAN+U single point (34 atoms, 144 k-points, spin-polarised): 70 s on 16 vCPUs (AMD EPYC).", "Together these used 32 vCPU-minutes."]}}